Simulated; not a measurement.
{"formula": "GdNiBi", "space_group": "F-43m", "property": "effective masses", "method": {"name": "r²SCAN without spin–orbit coupling or phonons, as the bare bands' conductivity masses, averaged over each edge's carriers at 300 K", "program": "The DFT code and BoltzTraP2 26.3.1", "known_error": "We have no test on magnets, whose masses depend strongly on the functional."}, "notes": ["The distance to the next band is the least at one k-point, among the states within 0.1 eV of the edge.", "The masses are averaged over magnetic domains.", "Spin–orbit coupling on its heavy atoms can change the masses markedly.", "Spin–orbit coupling splits a degenerate valence top, and in our tests on nine cubic crystals made the holes' density-of-states mass 1.8 times lighter.", "The moments are held in their order, which a real crystal may have lost at 300 K. Another order, even of nearly the same energy, can halve or double a heavy mass.", "The remaining notes are on the crystal's structure and ground state.", "Without spin–orbit coupling, the gap in r²SCAN of a compound of Pb, Bi or Po can be far wider than the real one, as it is in PbTe and Bi₂Te₃.", "r²SCAN can choose the wrong magnetic order, or give one to a crystal that really has none."], "structure": {"cell": {"a": 6.491}, "sites": [["Gd", "4a", 0, 0, 0], ["Ni", "4c", 0.25, 0.25, 0.25], ["Bi", "4b", 0.5, 0.5, 0.5]], "relaxed_in": "r²SCAN", "starting_structure": "a calculated one from the Materials Project"}, "values": {"electron_mass_mₑ": 0.63, "electron_density_of_states_mass_mₑ": 3.0, "effective_density_of_conduction_states_at_300_K_per_cm3": 1.3e+20, "distance_to_the_next_conduction_band_of_its_spin_eV": 0.86, "hole_mass_mₑ": 0.32, "hole_density_of_states_mass_mₑ": 0.81, "effective_density_of_valence_states_at_300_K_per_cm3": 1.8e+19, "distance_to_the_next_valence_band_of_its_spin_eV": 0.0}, "ground_state": {"method": "r²SCAN", "program": "dft", "energy_above_hull_meV_per_atom": 4, "magnetic_order": "antiferromagnetic"}, "notes_on_the_results": {"notes": ["Two bands of one spin meet at the valence top.", "The magnetic cell is twice as large as the crystal's primitive cell. That folds the bands, so the next band can be the same one, brought from another wavevector."]}, "run_times": {"this_property": ["r²SCAN single point with band energies, 2 runs (6 atoms, 256 k-points, spin-polarised): 16 s (bands at 1 k-point) and 26 s (bands at 48 k-points) on 4 vCPUs (AMD EPYC).", "r²SCAN single point with band energies, 5 runs (6 atoms, 256 k-points, spin-polarised): from 20 s (bands at 238 k-points) to 26 s (bands at 320 k-points) on 16 vCPUs (AMD EPYC), summing to 1.9 min.", "BoltzTraP2, band interpolation and Boltzmann transport (6 atoms, 8 bands, 751 irreducible k-points): 39 s on 4 vCPUs (AMD EPYC).", "Together these used 35 vCPU-minutes."]}}